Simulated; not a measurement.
{"formula": "Y2IrCu3Ge4", "space_group": "P-4m2", "property": "optical response and colour of a metal", "method": {"name": "r²SCAN", "program": "dft", "known_error": "In our tests on 21 metals, its reflectance near 633 nm missed the measured one by 4 percentage points in the median, but by 19 to 28 in copper, TiN and AuAl₂, and in an earlier test by 38 in VN."}, "notes": ["The spectrum is that of independent particles, without local fields or spin–orbit coupling. The free electrons' damping isn't calculated, but taken as 0.1 eV. The transitions between bands are smeared by 0.1 eV, and their lifetimes, which would smooth peaks and dips, are left out.", "A reflectance is a flat surface's at normal incidence, and the colour is that of its mirror reflection in daylight. They and ε are means over polarisations. The film is free-standing and has that mean ε, and the sunlight is AM1.5G. The sphere is far smaller than the wavelength, and a value for a range is a mean over photon energy.", "r²SCAN puts the filled d bands of Cu too high, so any transitions from them begin too low, in a true metal by some tenths of an eV.", "The lowest plasmon is taken as the first energy at which ε₁ rises through zero with an ε₂ under 2, or under 5 if that zero is sharp. The strongest peak of energy loss can lie far higher. Over 8 eV ε₁ often grazes zero, so the plasmon can be many eV wide, and another zero could have counted. Its energy hasn't been tested against measurement."], "values": {"unscreened_plasma_energy_of_free_electrons_eV": 4.57, "least_unscreened_plasma_energy_over_polarisations_eV": 4.05, "polarisation_of_plasmon_and_onset": "across c", "lowest_plasmon_eV": 16.13, "interband_onset_eV": null, "reflectance_percent": {"450 nm": 53, "550 nm": 50, "633 nm": 54, "650 nm": 55}, "permittivity_at_633_nm": {"ε1": -3.8, "ε2": 16}, "interband_ε2": {"0.5 eV": 70, "0.75 eV": 50, "1 eV": 34, "1.25 eV": 24, "1.5 eV": 19, "2 eV": 15, "3 eV": 12, "5 eV": 9.0}, "plasmonic_quality_−ε1/ε2_at_633_nm": 0.24, "colour_CIELAB": {"L*": 77, "a*": 2, "b*": -1, "C*": 3}, "sunlight_absorbed_by_an_opaque_piece_percent": 39, "daylight_through_a_10_nm_film_percent": 28, "width_of_hyperbolic_range_eV": 0.0, "absorption_of_a_small_sphere_in_water_um2_per_um3": {"400 to 700 nm": 17, "700 to 1350 nm": 5.9}, "mean_interband_ε2_from_800_to_2500_nm": 37}, "structure": {"cell": {"a": 4.112, "c": 10.046}, "sites": [["Y", "2g", 0, 0.5, 0.2512], ["Ir", "1a", 0, 0, 0], ["Cu", "1b", 0.5, 0.5, 0], ["Cu", "2g", 0, 0.5, 0.6315], ["Ge", "1c", 0.5, 0.5, 0.5], ["Ge", "1d", 0, 0, 0.5], ["Ge", "2g", 0, 0.5, 0.8649]], "relaxed_in": "r²SCAN", "starting_structure": "a calculated one from the Alexandria database"}, "ground_state": {"method": "r²SCAN", "program": "dft", "energy_above_hull_meV_per_atom": 75, "magnetic_order": "none"}, "notes_on_the_results": {"notes": ["The free electrons' plasma energy is 4.57 eV (4.8 across c and 4.0 along c). The plasmon is given for light polarised across c, where the crystal conducts best. That polarisation's ε₁ first rises through zero at 4.66 eV, but with an ε₂ of 7.4 that is too damped to count as a plasmon. The lowest zero that is sharp, or has little loss, is the plasmon at 16.13 eV.", "For light polarised across c, the ε₂ of the transitions between bands is already over 1 at 0.3 eV, the lowest energy that is looked at, so no onset is given. A clear window, in which it stays under 1 just above the plasmon, is looked for only where the plasmon lies under 5 eV.", "At 633 nm, by axis, ε is −7.0 + 17i across c and 2.8 + 12i along c. Depending on the polarisation, it reflects 61% across c and 42% along c, a contrast of 18 points by the unrounded values.", "The absorption of a small sphere of it in water has no strong, clear peak between 0.5 and 5 eV, but rises to 51 μm² per μm³ by 5 eV. The sphere's plasmon needs ε₁ near −3.5 and a small ε₂.", "From 1.80 eV to 4.50 eV, ε₁ is negative for one polarisation and positive for another, and that is the widest of several such stretches. But to count as hyperbolic it has to be larger in size than ε₂ in both, and no such range is 0.05 eV wide. Within that stretch it comes nearest at 2.09 eV, where ε is −4.3 + 15i across c and 3.8 + 13i along c."]}, "run_times": {"this_property": ["r²SCAN single point with independent-particle optics (10 atoms, 384 k-points, 192-point k-mesh for the optics, 143 bands, k·p interpolation between the k-points): 77 s on 4 vCPUs (AMD EPYC)."]}}